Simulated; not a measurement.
{"subject": "Segregation of Sn in place of Ni to the (110) twin boundary of NiSi (MnP type)", "series": ["Guests in place of Ni at the (110) twin boundary of NiSi (MnP type), in which the guest changes", "Sn in place of Ni at the grain boundaries of NiSi (MnP type), in which the boundary changes"], "method": "Plane-wave PAW r²SCAN, at a cutoff of 480 eV, with no spin–orbit coupling, zero-point energy or entropy. The periodic cell has 144 sites and one guest for every 0.68 nm² of the boundary, 8.3 Å from its images. Its size is fixed, and its second boundary, whose atoms are held, is 12.5 Å away. The learned potential PET-MAD proposed forms at the boundary from 42 starts. r²SCAN relaxed 5 of those forms, mostly the likeliest to be lowest. The perfect crystal, in a cell of 96 sites, was searched likewise. Throughout, the perfect crystal included, the guest replaces one Ni atom. It may prefer another sort of site, which isn't compared here. A guest beside a vacancy wasn't tried, and a large one may lie lower there. Relaxations ran to 0.015 eV/Å, looser than the program's default, on 6 k-points with a Gaussian smearing of 0.25 eV. Each energy is a single point on 36 k-points, at a smearing of 0.15 eV, with a search for lower electronic states, extrapolated to no smearing. In those the program solves a few k-points and interpolates to the rest, which isn't its default, and the search's trials take a coarser mesh. The other cells' meshes are about as dense. The other methods are such single points on r²SCAN's lowest structures, scaled to their own volume of NiSi: PBEsol (360 eV, lengths × 0.9978) and RPBE (360 eV, lengths × 1.0162). Neighbours are an element's atoms up to 1.25 times as far as its nearest. A segregation energy is a form's energy less that of the guest's lowest form in the perfect crystal, so a negative one means that the boundary binds it. Whether the guest would dissolve or precipitate isn't tested.", "known_errors": "In our tests on 6 cases in conducting compounds, twice the area moved the lowest segregation energy by 0.03 eV on average (3% of the mean size, and at most 0.05 eV), and the change in the work of separation by 0.02 eV on average (2% of the mean size, and at most 0.03 eV). Harder searches on other potentials found a form over 0.05 eV lower, in the bulk or at the boundary, in 1 of 20 random cases, and on the faces in 1 of 20. The wider cells were of NiAl, RuAl and TiN, the searches were in those, ZrN and TaN, and neither had a silicide or an antisite.", "lab_check": "Too few measurements could be compared to pass or fail our segregation energies in conducting compounds. Against the only one, a loosely measured free energy in NiAl, r²SCAN bound the guest too strongly, by 438% of the measured size.", "clean_boundary": {"method": "r²SCAN", "crystal": "MnP type", "disorientation_deg": 66.63, "energy_J_m2": 0.647, "excess_volume_A": -0.05, "work_of_separation_J_m2": 3.24, "roomiest_hole_radius_A": 1.94, "roomiest_hole_radius_in_the_bulk_A": 1.93, "repeat_in_coincidence_cells": 1, "found_by": "A search of 999 trials on interatomic potentials, ranked by the learned PET-MAD, varied the grains' slide, the boundary's number of atoms and its repeat, at the crystal's composition. r²SCAN relaxed the lowest candidates, and this is the lowest of those that ended soundly, or the simplest that ties with it."}, "in_the_perfect_crystal": [{"form": "in place of Ni", "r²SCAN": {"site_without_the_guest": {"neighbours": "6 Si at a mean 2.34 Å and 4 Ni at a mean 2.67 Å", "Voronoi_volume_A3": 11.5}, "guest_to_neighbours_A": {"Si": [2.55, 2.58, 2.58, 2.64, 2.64, 2.73], "Ni": [2.6, 2.65, 2.71, 2.71]}, "guest_Voronoi_volume_A3": 14.4, "largest_move_of_the_host_A": 0.36, "guest_Bader_charge_e": 0.35}}], "at_the_boundary": [{"form": "in place of Ni, 1.3 Å from the plane (the roomiest site)", "such_places_per_nm2": 5.88, "r²SCAN": {"site_without_the_guest": {"neighbours": "6 Si at a mean 2.39 Å and 5 Ni at a mean 2.69 Å", "Voronoi_volume_A3": 11.8}, "guest_to_neighbours_A": {"Si": [2.55, 2.59, 2.61, 2.69, 2.72, 3.02], "Ni": [2.66, 2.66, 2.7, 2.7, 2.78]}, "guest_Voronoi_volume_A3": 14.6, "largest_move_of_the_host_A": 0.43, "guest_Bader_charge_e": 0.38, "segregation_energy_eV": -0.8}}, {"form": "in place of Ni, 1.3 Å from the plane", "such_places_per_nm2": 5.88, "r²SCAN": {"site_without_the_guest": {"neighbours": "6 Si at a mean 2.38 Å and 5 Ni at a mean 2.66 Å", "Voronoi_volume_A3": 11.4}, "guest_to_neighbours_A": {"Si": [2.51, 2.6, 2.64, 2.65, 2.67, 2.82], "Ni": [2.59, 2.66, 2.68, 2.7, 2.79]}, "guest_Voronoi_volume_A3": 14.1, "largest_move_of_the_host_A": 0.37, "guest_Bader_charge_e": 0.41, "segregation_energy_eV": -0.3}}, {"form": "in place of Ni, 2.7 Å from the plane", "such_places_per_nm2": 5.88, "r²SCAN": {"site_without_the_guest": {"neighbours": "6 Si at a mean 2.34 Å and 5 Ni at a mean 2.81 Å", "Voronoi_volume_A3": 11.6}, "guest_to_neighbours_A": {"Si": [2.53, 2.55, 2.63, 2.68, 2.69, 2.77], "Ni": [2.62, 2.71, 2.73, 2.73, 3.19]}, "guest_Voronoi_volume_A3": 14.7, "largest_move_of_the_host_A": 0.37, "guest_Bader_charge_e": 0.38, "segregation_energy_eV": -0.3}}, {"form": "in place of Ni, on the plane (the tightest site)", "such_places_per_nm2": 5.88, "r²SCAN": {"site_without_the_guest": {"neighbours": "6 Si at a mean 2.32 Å and 5 Ni at a mean 2.78 Å", "Voronoi_volume_A3": 11.2}, "guest_to_neighbours_A": {"Si": [2.56, 2.58, 2.6, 2.62, 2.71, 2.77], "Ni": [2.62, 2.62, 2.66, 2.78]}, "guest_Voronoi_volume_A3": 14.5, "largest_move_of_the_host_A": 0.5, "guest_Bader_charge_e": 0.3, "segregation_energy_eV": -0.19}}, {"form": "in place of Ni, 2.9 Å from the plane", "such_places_per_nm2": 5.88, "r²SCAN": {"site_without_the_guest": {"neighbours": "6 Si at a mean 2.34 Å and 5 Ni at a mean 2.79 Å", "Voronoi_volume_A3": 11.5}, "guest_to_neighbours_A": {"Si": [2.55, 2.57, 2.61, 2.64, 2.7, 2.7], "Ni": [2.58, 2.68, 2.73, 2.73]}, "guest_Voronoi_volume_A3": 14.6, "largest_move_of_the_host_A": 0.43, "guest_Bader_charge_e": 0.35, "segregation_energy_eV": -0.18}}], "lowest_form": {"segregation_energy_eV": {"r²SCAN": -0.8, "PBEsol": -0.77, "RPBE": -0.75}, "agreement": "The methods agree on the sign. In r²SCAN, PBEsol and RPBE the boundary binds the guest. They span 0.05 eV, or 6% of the largest."}, "cohesion": {"method": "The cell is parted at a cut whose work is within 3% of the least that was found for the clean boundary, by 13 Å of vacuum, with a dipole correction, and relaxed. The change in the work of separation is the guest's energy on the faces less that in its lowest form at the boundary (Rice and Wang's measure), so a positive one strengthens it and a negative one embrittles it. This is ideal brittle parting, with no plasticity, and it matters only as far as the guest gathers there. r²SCAN relaxed 4 of the potential's forms on the faces.", "lab_check": "Too few measurements could be compared to pass or fail our changes to cohesion in conducting compounds. r²SCAN had the right sign for 0 of 2 guests that mechanical tests find to strengthen NiAl's boundaries, or for 2 of 2 with the guest left where the cut finds it. No other compound was checked.", "doubts": ["Some of these results are doubtful; see the notes after them."], "with_the_guest_in_its_lowest_form_on_or_just_under_either_face": {"form": "in place of Ni, 0.5 Å beyond the outermost plane of a face", "r²SCAN": {"site_without_the_guest": {"neighbours": "4 Si at a mean 2.38 Å and 3 Ni at a mean 2.49 Å"}, "guest_off_that_site_A": 1.09, "guest_to_neighbours_A": {"Si": [2.8, 2.98, 3.02, 3.06, 3.46], "Ni": [2.82, 2.83, 3.14]}, "largest_move_of_the_host_A": 0.24, "guest_Bader_charge_e": 0.45, "change_in_work_function_eV": -0.26, "segregation_energy_eV": -4.94}, "change_in_work_of_separation_eV_per_guest": {"r²SCAN": -4.14, "PBEsol": -4.07, "RPBE": -3.77}, "at_this_coverage": {"r²SCAN": {"J_m2": -0.98, "percent_of_the_clean_work": -30.1}}, "agreement": "The methods agree on the sign. In r²SCAN, PBEsol and RPBE it lowers the work of separation of the boundary. They span 0.37 eV, or 9% of the largest."}, "with_the_guest_left_where_that_cut_finds_it": {"form": "0.7 Å beyond the outermost plane of a face that ends in Ni and Si, with one Ni site left empty 2.0 Å away", "r²SCAN": {"site_without_the_guest": {"neighbours": "4 Si at a mean 2.18 Å and 3 Ni at a mean 2.67 Å"}, "guest_off_that_site_A": 2.04, "guest_to_neighbours_A": {"Ni": [2.67, 2.84], "Si": [2.78, 2.79, 3.28]}, "largest_move_of_the_host_A": 0.38, "guest_Bader_charge_e": 0.42, "change_in_work_function_eV": -0.27, "segregation_energy_eV": -4.53}, "change_in_work_of_separation_eV_per_guest": {"r²SCAN": -3.73, "PBEsol": -3.72, "RPBE": -3.37}, "at_this_coverage": {"r²SCAN": {"J_m2": -0.88, "percent_of_the_clean_work": -27.1}}, "agreement": "The methods agree on the sign. In r²SCAN, PBEsol and RPBE it lowers the work of this parting, which isn't the easiest. They span 0.36 eV, or 10% of the largest."}, "notes_on_the_results": {"doubts": ["Relaxed again without the guest, the host of the lowest form on the faces ends in another form, 0.30 eV below the clean parted cell in r²SCAN. The guest's energies there count from that host. If it takes that form only once the guest has gone, they're too high by as much.", "So its faces are metastable, and the value of a guest that disturbs them is unsure by up to about 0.3 eV."]}}, "structure": {"about": "The lowest form at the boundary, relaxed in r²SCAN, in Å, from the guest outwards. The boundary is normal to z.", "cell": [[5.569, 6.108, 0.0], [-5.569, 6.108, 0.0], [0.0, 0.0, 25.082]], "atoms": "Sn 0.00 0.00 0.00; Si 1.45 1.82 -1.04; Si -1.68 1.56 1.19; Si -0.61 -2.50 0.46; Ni -2.10 -0.86 1.37; Ni 0.61 2.15 1.44; Si -0.68 -0.52 -2.55; Ni 0.69 -2.14 -1.50; Ni -2.10 0.93 -1.42; Si 2.49 -0.87 -0.66; Ni -0.04 -0.11 2.78; Si 1.33 -1.85 1.99; Si 2.09 0.63 2.42; Ni 0.00 1.72 -2.85; Si -3.40 -0.76 -0.55; Si -1.48 -2.90 -1.91; Ni 3.41 -0.92 1.40; Si -0.63 3.78 0.38; Ni 3.54 0.99 -1.43; Si -1.53 3.15 -1.93; Ni -2.77 -2.97 0.07; Si -0.62 2.14 3.39; Ni 2.73 -3.03 0.01; Si 2.20 0.99 -3.34; Ni -2.81 -1.24 -2.83; Ni 2.79 -1.25 -2.88; Si -1.56 -1.58 3.65; Ni 0.67 3.95 -1.53; Si -3.51 0.57 2.45; Ni 0.67 -4.03 1.43; Si 4.04 1.31 1.01; Ni 0.70 -0.41 -4.32; Si 1.24 -4.48 -0.89; Si 1.27 -2.67 -3.75; Ni 2.79 2.78 2.72; Ni 0.69 -2.27 4.21; Ni -2.81 2.77 2.83; Ni -2.13 0.70 4.31; Si -3.40 1.02 -3.32; Si 1.25 -0.03 4.71; Si 1.33 4.33 1.84; Si -1.55 -1.17 -4.78; Ni 0.01 -4.36 -2.85; Si -0.62 -3.95 3.36; Si 1.27 3.43 -3.75; Si -0.60 1.30 -5.12; Ni -2.10 2.69 -4.19; Si 4.98 -0.47 -2.33; Ni 3.45 0.71 4.29; Si 4.01 -1.57 3.66; Ni 0.68 3.85 4.15; Ni -2.10 -3.41 -4.18; Ni -0.02 1.69 5.59; Ni -0.01 5.99 0.03; Si 2.18 2.44 5.05; Ni 0.00 -2.56 -5.67; Ni -2.79 0.57 -5.62; Ni 2.80 0.56 -5.63; Si 4.07 -1.14 -4.75; Si -4.36 -0.04 4.71; Ni -2.80 -1.44 5.61; Ni 2.78 -1.44 5.63; Ni -4.88 -0.42 -4.25; Si -0.62 -2.16 6.09; Ni -0.07 6.00 2.74; Si 2.17 -3.69 5.12; Ni 0.00 3.55 -5.66; Si -1.53 0.27 6.52; Si 1.31 -0.88 -6.56; Ni 0.67 -0.46 6.95; Si -0.58 -4.82 -5.11; Si 2.19 2.81 -6.09; Ni -0.02 -4.42 5.59; Ni 0.69 1.37 -7.01; Si 2.19 -3.29 -6.09; Si -0.61 3.95 6.07; Ni -2.10 -1.61 -7.00; Si 4.04 0.27 6.51; Si -1.50 0.62 -7.55; Ni -2.11 2.54 7.02; Si 1.25 1.82 7.49; Si -4.28 -0.87 -6.54; Ni 3.48 -1.61 -6.99; Ni -2.12 -3.57 7.00; Si 2.19 -1.85 7.88; Ni -0.01 -0.81 -8.45; Si -0.57 -3.03 -7.91; Ni 0.69 -4.73 -7.01; Si -0.57 3.08 -7.90; Ni -4.90 -0.45 6.95; Si 4.08 0.62 -7.55; Si 1.25 -4.29 7.50; Ni -0.01 -2.56 8.37; Si -3.38 -1.85 7.88; Ni 2.77 0.42 8.41; Si -0.59 -0.30 8.86; Ni -2.80 0.42 8.42; Ni 2.79 2.33 -8.30; Ni -2.78 2.34 -8.31; Ni 0.00 3.54 8.37; Si 2.23 -1.49 -8.94; Si 1.29 0.89 -9.23; Si -1.51 2.12 9.30; Si -3.35 -1.49 -8.94; Ni 0.68 1.40 9.74; Ni -0.01 5.30 -8.44; Ni -2.12 0.25 -9.85; Ni -2.10 -1.73 9.77; Si 4.97 -0.30 8.86; Si -4.28 0.89 -9.23; Si -1.51 -3.99 9.29; Ni 0.73 -2.96 -9.82; Ni 0.73 3.15 -9.82; Ni 3.45 0.25 -9.85; Ni 3.46 -1.73 9.78; Si -1.42 2.43 -10.19; Si 1.27 -2.48 10.31; Si -0.62 -1.27 -10.75; Ni 0.68 -4.70 9.75; Si 2.22 0.00 10.66; Si -1.42 -3.68 -10.19; Si 1.27 3.63 10.30; Ni 0.01 -0.74 11.07; Si -3.35 0.00 10.66; Ni 0.03 0.95 -11.15; Ni -2.75 -2.10 -11.17; Ni 2.81 -2.10 -11.17; Ni 2.77 2.23 11.20; Ni -2.79 2.23 11.21; Si -0.62 4.84 -10.75; Si -0.56 1.55 11.70; Si 2.16 1.78 -11.57; Si -3.41 1.78 -11.57; Si 1.36 -0.63 -12.13; Si -1.49 -2.17 11.99; Ni 0.03 -5.16 -11.15; Ni 0.01 5.37 11.07; Si -0.56 -4.55 11.70; Ni -2.06 0.09 -12.49; Si -1.49 3.94 11.99; Ni 0.67 -2.81 -12.46; Si -4.21 -0.63 -12.13; Ni 0.67 3.30 -12.46; Ni 3.51 0.09 -12.49"}, "run_times": ["relaxations with the learned potential PET-MAD, which propose the guest's sites, 3 runs (96 to 144 atoms): 103 to 542 s each on 16 vCPUs (AMD EPYC).", "r²SCAN relaxation, 17 runs (96 to 144 atoms): 98 to 1,014 s each on 8 vCPUs (AMD EPYC, AMD EPYC 9755, Intel Xeon).", "r²SCAN single point, with a search for lower electronic states, in the DFT code, 2 runs (96 atoms): 336 to 568 s each on 8 vCPUs (AMD EPYC).", "PBEsol stresses of the perfect crystal, for its lattice, in the DFT code (8 atoms): 54 s on 16 vCPUs (AMD EPYC).", "PBEsol single point, with a search for lower electronic states, in the DFT code, 2 runs (96 atoms): 165 to 212 s each on 8 vCPUs (AMD EPYC).", "RPBE stresses of the perfect crystal, for its lattice, in the DFT code (8 atoms): 49 s on 16 vCPUs (AMD EPYC).", "RPBE single point, with a search for lower electronic states, in the DFT code, 2 runs (96 atoms): 156 to 241 s each on 8 vCPUs (AMD EPYC).", "r²SCAN single point, with a search for lower electronic states, in the DFT code, 7 runs (144 atoms): 32 to 54 s each on one H200.", "PBEsol single point, with a search for lower electronic states, in the DFT code, 3 runs (144 atoms): 21 to 33 s each on one H200.", "PBEsol single point, with a search for lower electronic states, in the DFT code, 3 runs (144 atoms): 23 to 29 s each on one H100.", "RPBE single point, with a search for lower electronic states, in the DFT code, 3 runs (144 atoms): 18 to 29 s each on one H200.", "RPBE single point, with a search for lower electronic states, in the DFT code, 3 runs (144 atoms): 23 to 32 s each on one H100.", "r²SCAN single point, with a search for lower electronic states, in the DFT code (144 atoms): 649 s on 16 vCPUs (AMD EPYC).", "r²SCAN single point, with a search for lower electronic states, in the DFT code, 2 runs (144 atoms): 57 to 64 s each on one H100."]}